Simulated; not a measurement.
{"formula": "Ba3CeFe2O8", "space_group": "P-3m1", "property": "Bader charges", "method": {"name": "r²SCAN+U (U = 1 eV on Ce and 2.5 eV on Fe), with Bader's analysis of the density", "program": "our DFT code", "known_error": "In our tests on over 100 crystals, our DFT code's and VASP's mean charges of an element differed by 0.01 e in the median, and by about 0.3 e at most, in perchlorates, where our DFT code's match a calculation with all the electrons."}, "notes": ["Sites are numbered by element in the order of the structure's list, and are given only where an element's atoms differ by 0.05 e or more.", "A Bader charge is not an oxidation state: in a salt it's usually smaller, and in an alloy it also counts how the atoms share the space.", "Our own script averages the atoms' charges, and gives any maximum of the density on a bond between two like atoms of a non-metal or metalloid to those atoms.", "The remaining notes are on the crystal's structure and ground state.", "In our tests on oxides, the gap in r²SCAN with a U missed measured ones by 0.5 eV on average, and was about as often too wide as too narrow.", "r²SCAN+U can choose the wrong magnetic order, or give one to a crystal that really has none."], "values": {"mean_charges_e": {"Ba": 1.58, "Ce": 2.33, "Fe": 1.75, "O": -1.32}, "charges_of_unlike_sites_e": {"Ba1": 1.65, "Ba2": 1.55}, "mean_basin_volumes_Å3": {"Ba": 24.8, "Ce": 14.9, "Fe": 9.7, "O": 16.1}}, "structure": {"cell": {"a": 6.012, "c": 7.585}, "sites": [["Ba", "1a", 0, 0, 0], ["Ba", "2d", "1/3", "2/3", 0.34], ["Ce", "1b", 0, 0, 0.5], ["Fe", "2d", "1/3", "2/3", 0.7904], ["O", "2d", "1/3", "2/3", 0.0266], ["O", "6i", 0.1687, 0.8313, 0.6814]], "relaxed_in": "r²SCAN+U (U = 1 eV on Ce and 2.5 eV on Fe)", "starting_structure": "a calculated one from the Alexandria database"}, "ground_state": {"method": "r²SCAN+U", "program": "our DFT code", "energy_above_hull_meV_per_atom": 67, "magnetic_order": "antiferromagnetic"}, "run_times": {"this_property": ["Our DFT code, r²SCAN+U single point with Bader charges (28 atoms, 72 k-points, spin-polarised): 30 s on 16 vCPUs (AMD EPYC)."]}}